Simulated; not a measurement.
{"formula": "AgZn2AlTe4", "space_group": "I-42m", "property": "point defect", "of": {"defect": "N on Te's site"}, "method": {"name": "HSE06 supercell at one k-point, with the atoms held where r²SCAN+rVV10 left them after a search in PBEsol, and corrected for its size", "program": "VASP 6.6.1, with our DFT code for the band gap and the permittivities, and pydefect 0.10.1 for the correction", "known_error": "Only two deep acceptors' levels were checked, which were 0.06 and 0.13 eV deeper than measured."}, "notes": ["Charges from +1 to −1 were calculated, in a supercell of 48 atoms whose images lie 11.5 Å apart. There, at one mean-value k-point, away from Γ, VASP relaxed eight defect structures with PBEsol, and then, with r²SCAN+rVV10, the best at each charge that the defect held. A relaxation stops, often at its first step in the second functional, once it is predicted to gain under 4 meV more in the first or 8 meV in the second, and that gain is counted. One that runs out of steps may have up to 50 meV left. The size correction (after Kumagai and Oba) uses a static permittivity of 10.0 to 10.1 by axis.", "Only the nearest neighbours are listed, so longer bonds may be left out.", "A shallow level's depth isn't the hybrid's own, since the model takes its mass and permittivity from the study in r²SCAN.", "The remaining notes are on the crystal's structure and ground state.", "r²SCAN+rVV10 puts Cu's and Ag's filled d levels too high, so such a compound's gap is typically 0.6 to 1.1 eV too narrow, and can close.", "With spin–orbit coupling a gap in r²SCAN+rVV10 is usually too narrow, so it needn't be nearer the real one than the gap without."], "caution": "Some of these results are doubtful; see the notes after them.", "structure": {"cell": {"a": 6.202, "c": 12.129}, "sites": [["Ag", "2a", 0, 0, 0], ["Zn", "4d", 0, 0.5, 0.25], ["Al", "2b", 0, 0, 0.5], ["Te", "8i", 0.2406, 0.2406, 0.3719]], "relaxed_in": "r²SCAN+rVV10", "starting_structure": "a calculated one, made by putting other elements into a structure from the Materials Project or the Crystallography Open Database and relaxing it with the learned potential PET-OMat"}, "values": {"host_band_gap_eV": 2.08, "stable_charges": [0, -1], "transition_levels": [{"charges": "0/-1", "above_valence_band_eV": 0.05, "below_conduction_band_eV": 2.03, "kind": "shallow acceptor"}]}, "ground_state": {"method": "r²SCAN+rVV10", "program": "our DFT code", "energy_above_hull_meV_per_atom": 5, "magnetic_order": "none"}, "notes_on_the_results": {"notes": ["VASP then ran HSE06 on two of the defect's structures and on the perfect cell, with the atoms held. Those are the states that were stable in r²SCAN or might become so, and the hybrid hasn't tested any other charge. The valence-band top is the perfect cell's highest level, moved by r²SCAN's step from its k-point to the true top, and the gap of 2.1 eV is HSE06's by our DFT code. These values leave out spin–orbit coupling, which narrows the ground state's gap by 0.22 eV.", "As the Fermi level rises through the gap, the defect's charge goes from 0 to −1. (0/−1) is shallow: no deeper state of its hole was found, and a hydrogen-like model with a calculated band mass of 0.39 free-electron masses binds it by roughly 0.052 eV. No positive state was found to be stable in the gap.", "Counting from the valence-band top, the study from r²SCAN+rVV10's energies, in the same gap, has (0/−1) shallow, about 0.052 eV from the valence-band top by a hydrogen-like model.", "At a charge of −1, it has 1 Al at 1.84 Å, 2 Zn at 1.97 Å and 1 Ag at 2.30 Å, where Te had 1 Al at 2.62 Å, 2 Zn at 2.65 Å and 1 Ag at 2.76 Å, and 2 Zn atoms have moved 0.7 Å towards the defect's site.", "In HSE06 some of the charge is in a band at a charge of 0, so that state is left out.", "These further numbers aren't settled. A state at a charge of 0 isn't counted, since some of the charge is in a band. If it is counted, then by HSE06's own states, at 0 and −1, (0/−1) lies 0.09 eV above the valence-band top. The energy of so spread a hole depends on the cell. At its one k-point, the perfect crystal's highest filled level lies 0.17 eV below the valence-band top, and the hole gains up to 0.09 eV by exchange with itself."]}, "run_times": {"this_property": ["Our DFT code, r²SCAN single point, 2 runs (8 atoms): 8 s (36 k-points) and 14 s (200 k-points) on 4 vCPUs (Intel Xeon 6975P-C).", "Our DFT code, r²SCAN single point with band energies, 3 runs (8 atoms): from 8 s (36 k-points, bands at 13 k-points) to 22 s (36 k-points, bands at 49 k-points) on 4 vCPUs, summing to 38 s.", "Our DFT code, HSE06 single point with band energies (8 atoms, 75 k-points, bands at 2 k-points): 61 s on 16 vCPUs (Intel Xeon).", "Our DFT code, r²SCAN DFPT Γ-point phonons, permittivity and Born charges with their ground state (8 atoms, 75 k-points, 7×7×7 k-mesh for the density and further k-points of its own for the field's response): 3.4 min on 4 vCPUs (Intel Xeon 6975P-C).", "pydefect, finite-size charge corrections, 8 runs: 2 to 3 s each on 4 vCPUs, summing to 19 s.", "Its runs, timed or not, include those on the perfect crystal, and the semilocal search for the defect's structures."]}}